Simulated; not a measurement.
{"formula": "KCu4AsS4", "space_group": "P2_1", "property": "the band gap as a Kohn–Sham gap plus an explicit derivative discontinuity", "method": {"name": "the GLLB-SC potential, starting from the crystal as relaxed in r²SCAN", "program": "GPAW 26.7.0", "run_in": "GLLB-SC", "in_general": "Kuisma and colleagues' potential (2010) models exact exchange, and jumps when an electron is added. It runs self-consistently on the ground state's structure, in any antiferromagnetic order, without spin–orbit coupling. Against measured gaps (Tran and Blaha's list, 2017), at measured cells, ours err by 0.35 eV without bias for 29 common s–p semiconductors. They average 0.8 eV too high for 19 wide-gap insulators, and 0.9 too low for four copper(I) compounds. GPAW gives the levels and the discontinuity, and our own scripts find the band edges. Any check in JDFTx uses pseudopotentials from an atomic solver of our own, since it can't read GPAW's files."}, "structure": {"cell": {"a": 6.498, "b": 6.388, "c": 9.571, "beta": 102.97}, "sites": [["K", "2a", 0.1749, 0, 0.1363], ["Cu", "2a", 0.1347, 0.4907, 0.3889], ["Cu", "2a", 0.2065, 0.143, 0.5462], ["Cu", "2a", 0.4242, 0.1156, 0.8739], ["Cu", "2a", 0.48, 0.8543, 0.514], ["As", "2a", 0.3014, 0.6392, 0.7474], ["S", "2a", 0.0375, 0.4421, 0.6017], ["S", "2a", 0.1138, 0.9059, 0.8082], ["S", "2a", 0.3438, 0.4379, 0.9481], ["S", "2a", 0.4391, 0.622, 0.341]], "relaxed_in": "r²SCAN", "starting_structure": "a measured one from the Crystallography Open Database"}, "values": {"band_gap_in_GLLB-SC_in_eV": 2.66, "excess_of_the_least_direct_gap_over_the_band_gap_in_GLLB-SC_in_eV": 0.03}, "notes_on_the_results": {"notes": ["Band gap in GLLB-SC, by GPAW, on the structure that r²SCAN gave: 2.66 eV, indirect, from a point near k = (0.16, 0, −0.14) to the zone-boundary point k = (0, 0, 0.5). The least direct gap is 2.69 eV, at a point near k = (0.19, 0, −0.23). Here k is in the reciprocal axes of the conventional cell.", "The Kohn–Sham levels lie 1.87 eV apart, and the derivative discontinuity raises the empty ones by 0.79 eV.", "Band gap in r²SCAN itself, by our DFT code in the ground state: 1.43 eV, indirect, from a point near k = (0.15, 0, −0.1) to the zone-boundary point k = (0, 0, 0.5)."]}, "run_times": {"this_calculation": ["GPAW, GLLB-SC ground state and band-edge search (20 atoms, 24 k-points): 8.3 min on 16 vCPUs (AMD EPYC)."]}}